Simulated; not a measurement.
{"material": "amorphous SiO₂/largely crystalline HfO₂ with an oxide layer of 75% Ge and 25% Sr", "family": "dipole layers between amorphous silica and largely crystalline hafnia", "design": {"dopant": "Ge", "codopant": "Sr", "share": 25}, "added_cations_1e14_per_cm2": {"Ge": 5.44, "Sr": 1.81}, "method": "Learned potentials made this structure. NEP89 quenched the two films, and PET-MAD relaxed them, and then, with every mass set to 25 u, melted the middle of the stack at 5000 K, held it at 3200 K for 4.5 ps, cooled it to 1400 K in 9 ps and then to 100 K, and relaxed it. r²SCAN at 500 eV (PAW, Γ point, dipole correction) then relaxed it for up to 12 steps, towards 0.12 eV/Å. Atoms tagged 0 stayed where the potentials put them, and those tagged 2 moved as one body. The undoped stacks' and crystalline oxides' values were calculated beforehand in the DFT code, with the same PAW files. A threshold shift is the vacuum step of a blank, which is the same stack with a layer of HfO₂, less this stack's.", "check_against_measurements": "This method missed its check: for six elements, differences between mean shifts were 0.32 V off, where 0.25 was allowed and predicting no change gives 0.44. That supports a large change's direction, and not its size. The other quantities are unchecked. No measured shift was compared for Ge. Measured with Sr alone, in other stacks: the most negative of five caps of unknown dose (Kirsch et al., Applied Physics Letters, 2008), whose shifts were 0.25 to 0.6 V in size (Sivasubramani et al., VLSI Symposium 2007).", "limits": "There is no silicon channel, gate metal or fixed charge, and the layer was put at the interface by hand. The potentials have no explicit long-range electrostatics. PET-MAD's energies favour large dipoles more than r²SCAN's do, so it probably exaggerates differences between layers. The slab's free faces can set its gap. The melt's height is fixed by an assumed volume for each oxide, which the added thickness mostly repeats.", "note": "This is one small glass. Its step scatters from glass to glass by 0.6 to 1.2 V, depending on the layer, so only the mean of many is a prediction. A state's shares are as the DFT code divides it among the atoms, and another division would give other shares.", "zero_of_the_shifts": "The blank only adds HfO₂ to HfO₂, which should shift nothing, yet its vacuum step lies 0.26 ± 0.05 V from that of the stack with no layer, for an unknown cause. So the zero of these shifts is unsure by about that much, and those from the blank were mostly more negative than the measured ones.", "threshold_shift_of_all_cells_V": {"mean": -0.5, "standard_error": 0.07, "cells": 128, "mean_from_the_stack_with_no_layer": -0.235}, "r2SCAN": {"vacuum_step_hafnia_less_silica_eV": -0.189, "slab_gap_eV": 3.734, "highest_filled_state_shares": {"Si": 0.0, "O": 0.96, "Hf": 0.04, "Ge": 0.0, "Sr": 0.0}, "lowest_empty_state_shares": {"Si": 0.09, "O": 0.66, "Hf": 0.02, "Ge": 0.21, "Sr": 0.02}, "threshold_shift_V": -1.953, "largest_force_left_eV_per_angstrom": 0.104, "dopants": {"Ge": {"effective_coordination_number": 3.93, "oxygen_bond_angstrom": 1.746, "share_of_its_oxygens_on_Si": 0.37, "share_of_its_oxygens_on_Hf": 0.42}, "Sr": {"effective_coordination_number": 5.22, "oxygen_bond_angstrom": 2.527, "share_of_its_oxygens_on_Si": 0.25, "share_of_its_oxygens_on_Hf": 0.75}}, "Si_O_Si_bridges": 43, "oxygens_on_one_Si": 10, "O_O_bonds": 0}, "structure_from_the_learned_potentials": {"cell_angstrom": [10.5, 10.5, 29.0], "elements": "Si Si O O O Si O Si Si O O Si O O Si O O O O O O Si O O Si Si Si Si O O O Si O O O O Si O Si O O O O O Si O O O Si O O Si O Si O O Si O O O Si O Si O O O O O Si O Si O Hf O Hf O O O O O O O O O Hf Hf Hf Hf O O O O O O O Hf Hf Hf O O O O O Hf Hf O O O O Hf O Hf O O O Hf O Hf Hf O Hf O O Hf O O O O Hf Hf Hf O Hf O O O O O Hf O Hf O O O Ge O O O Sr Ge O Sr O Ge O O O O O O Ge O Ge O Ge O", "tags": "1101001110111000010010110100001001100010000000110111110001011111001110111111111111212121212221121122212222212222121221221212122121211121211112221111111111111111111111", "positions_angstrom": [[0.412, 7.03, 13.41], [6.735, 8.11, 9.196], [6.332, 1.3, 5.112], [7.342, 6.166, 12.975], [5.314, 8.679, 8.32], [4.929, 1.329, 5.966], [5.558, 2.875, 9.636], [7.096, 3.359, 10.072], [0.18, 0.682, 12.39], [9.841, 3.925, 6.84], [7.268, 4.617, 11.074], [9.388, 2.842, 14.376], [1.03, 3.764, 11.394], [1.359, 10.039, 5.359], [8.41, 9.022, 7.306], [3.289, 8.158, 5.539], [5.456, 6.79, 6.336], [8.761, 4.038, 13.426], [3.045, 9.826, 7.552], [9.927, 9.384, 6.877], [4.384, 6.297, 10.079], [8.284, 3.799, 7.301], [2.878, 2.382, 10.173], [1.735, 0.317, 12.826], [10.483, 0.13, 6.004], [8.778, 9.123, 13.662], [7.74, 1.018, 5.887], [6.879, 6.454, 7.03], [4.402, 2.863, 6.046], [0.426, 1.409, 6.874], [0.427, 1.28, 10.889], [3.821, 6.833, 6.318], [3.861, 0.31, 5.276], [6.266, 3.468, 13.103], [0.18, 3.39, 15.197], [8.003, 7.577, 6.701], [0.567, 2.962, 7.266], [3.082, 6.84, 7.797], [1.237, 2.556, 10.29], [7.867, 2.301, 6.873], [8.279, 9.181, 8.898], [9.19, 0.723, 5.133], [6.716, 6.516, 8.649], [3.444, 5.372, 5.692], [4.472, 10.071, 8.325], [1.948, 3.514, 6.691], [6.806, 0.884, 13.504], [4.386, 0.29, 9.786], [2.856, 9.693, 5.922], [9.517, 7.682, 13.848], [7.428, 2.086, 11.107], [3.335, 5.765, 8.957], [6.671, 7.945, 10.786], [6.422, 1.944, 12.417], [8.104, 3.951, 8.893], [0.556, 2.949, 8.884], [3.469, 4.04, 6.642], [9.692, 9.901, 12.522], [7.447, 10.14, 6.668], [8.305, 2.216, 15.387], [7.422, 4.584, 12.695], [4.848, 1.753, 11.874], [1.481, 5.313, 11.302], [0.81, 5.847, 14.4], [3.98, 4.497, 8.147], [5.157, 0.792, 7.5], [1.915, 5.555, 9.745], [10.068, 1.787, 13.355], [4.421, 1.848, 10.283], [7.414, 4.981, 6.605], [6.645, 7.498, 12.365], [0.395, 6.367, 11.897], [7.687, 6.777, 19.724], [9.408, 7.945, 20.223], [7.691, 1.33, 19.673], [5.752, 5.475, 20.084], [7.278, 0.278, 17.61], [9.985, 5.358, 17.086], [2.635, 2.437, 16.437], [4.692, 4.764, 15.118], [2.192, 5.044, 16.576], [9.373, 0.302, 19.594], [2.406, 9.665, 23.879], [5.881, 7.988, 20.174], [2.404, 2.981, 22.354], [2.476, 3.778, 18.319], [5.904, 8.23, 22.359], [7.024, 0.664, 15.576], [4.154, 6.827, 21.873], [5.928, 2.736, 20.266], [9.406, 9.662, 23.884], [7.654, 9.349, 22.066], [2.404, 1.605, 23.826], [7.549, 5.308, 18.288], [5.718, 9.292, 16.117], [4.156, 0.316, 23.451], [2.38, 9.366, 18.529], [9.237, 4.06, 18.517], [2.405, 6.856, 23.829], [0.655, 9.349, 22.063], [0.657, 6.828, 21.872], [4.308, 2.86, 18.36], [0.654, 4.099, 22.061], [5.904, 2.982, 22.354], [7.656, 0.315, 23.452], [2.402, 4.414, 23.88], [7.653, 6.829, 21.873], [2.431, 7.983, 20.244], [4.153, 1.578, 21.87], [7.655, 5.565, 23.452], [0.657, 1.577, 21.868], [9.405, 2.981, 22.353], [9.569, 5.49, 19.83], [5.906, 4.41, 23.883], [5.065, 1.426, 15.603], [4.154, 5.565, 23.454], [7.656, 1.577, 21.869], [5.954, 9.271, 18.36], [0.655, 5.565, 23.451], [9.405, 6.852, 23.826], [0.618, 1.373, 19.666], [4.155, 4.099, 22.066], [1.006, 0.253, 18.031], [9.405, 8.231, 22.358], [2.891, 9.961, 16.184], [4.158, 9.352, 22.062], [9.405, 1.601, 23.822], [4.145, 0.27, 18.107], [2.406, 8.232, 22.356], [4.202, 1.401, 19.847], [0.656, 0.316, 23.45], [0.93, 7.98, 18.154], [4.128, 6.713, 19.705], [7.586, 2.822, 18.279], [5.904, 9.659, 23.888], [2.464, 0.199, 20.075], [9.405, 4.412, 23.881], [2.452, 2.736, 20.141], [5.966, 4.091, 18.7], [4.039, 9.532, 13.784], [0.626, 6.83, 19.753], [5.906, 1.599, 23.821], [7.655, 4.099, 22.064], [5.902, 6.85, 23.829], [3.862, 5.739, 16.193], [5.09, 7.211, 12.731], [7.516, 8.067, 18.208], [2.304, 5.502, 19.433], [3.753, 2.995, 14.061], [2.582, 9.294, 12.868], [2.84, 5.565, 12.209], [9.489, 9.372, 17.548], [2.988, 8.447, 11.366], [4.157, 8.932, 15.446], [8.589, 9.861, 15.081], [3.513, 7.329, 15.599], [7.303, 8.745, 13.107], [4.44, 5.456, 17.863], [0.592, 3.057, 18.327], [4.146, 8.176, 18.269], [3.661, 1.082, 16.599], [1.528, 8.167, 13.633], [3.828, 6.913, 11.61], [5.956, 0.184, 19.876], [0.564, 4.958, 15.844], [9.348, 2.758, 20.207]]}, "structure_after_r2SCAN": {"cell_angstrom": [10.5, 10.5, 29.0], "elements": "Si Si O O O Si O Si Si O O Si O O Si O O O O O O Si O O Si Si Si Si O O O Si O O O O Si O Si O O O O O Si O O O Si O O Si O Si O O Si O O O Si O Si O O O O O Si O Si O Hf O Hf O O O O O O O O O Hf Hf Hf Hf O O O O O O O Hf Hf Hf O O O O O Hf Hf O O O O Hf O Hf O O O Hf O Hf Hf O Hf O O Hf O O O O Hf Hf Hf O Hf O O O O O Hf O Hf O O O Ge O O O Sr Ge O Sr O Ge O O O O O O Ge O Ge O Ge O", "tags": "1101001110111000010010110100001001100010000000110111110001011111001110111111111111212121212221121122212222212222121221221212122121211121211112221111111111111111111111", "positions_angstrom": [[0.497, 7.166, 13.355], [6.741, 8.114, 9.2], [6.332, 1.3, 5.112], [7.433, 6.234, 12.939], [5.314, 8.679, 8.32], [4.929, 1.329, 5.966], [5.562, 2.894, 9.6], [7.08, 3.403, 10.064], [0.254, 0.759, 12.386], [9.841, 3.925, 6.84], [7.221, 4.686, 11.041], [9.545, 3.0, 14.313], [1.053, 3.845, 11.379], [1.359, 10.039, 5.359], [8.41, 9.022, 7.306], [3.289, 8.158, 5.539], [5.456, 6.79, 6.336], [8.89, 4.117, 13.285], [3.045, 9.826, 7.552], [9.927, 9.384, 6.877], [4.424, 6.32, 10.061], [8.284, 3.799, 7.301], [2.888, 2.422, 10.166], [1.824, 0.39, 12.71], [10.483, 0.13, 6.004], [8.835, 9.23, 13.676], [7.74, 1.018, 5.887], [6.879, 6.454, 7.03], [4.402, 2.863, 6.046], [0.426, 1.409, 6.874], [0.417, 1.359, 10.88], [3.821, 6.833, 6.318], [3.861, 0.31, 5.276], [6.35, 3.554, 13.117], [0.325, 3.57, 15.139], [8.003, 7.577, 6.701], [0.567, 2.962, 7.266], [3.082, 6.84, 7.797], [1.25, 2.616, 10.299], [7.867, 2.301, 6.873], [8.279, 9.181, 8.898], [9.19, 0.723, 5.133], [6.716, 6.516, 8.649], [3.444, 5.372, 5.692], [4.472, 10.071, 8.325], [1.948, 3.514, 6.691], [6.873, 0.951, 13.462], [4.394, 0.32, 9.78], [2.856, 9.693, 5.922], [9.611, 7.8, 13.84], [7.444, 2.161, 11.1], [3.362, 5.779, 8.96], [6.684, 7.99, 10.786], [6.449, 2.027, 12.417], [8.104, 3.951, 8.893], [0.556, 2.949, 8.884], [3.469, 4.04, 6.642], [9.732, 10.014, 12.53], [7.447, 10.14, 6.668], [8.428, 2.416, 15.301], [7.501, 4.655, 12.651], [4.877, 1.859, 11.869], [1.518, 5.391, 11.293], [0.957, 5.939, 14.263], [3.98, 4.497, 8.147], [5.157, 0.792, 7.5], [1.943, 5.591, 9.731], [10.254, 1.885, 13.386], [4.43, 1.884, 10.286], [7.414, 4.981, 6.605], [6.704, 7.565, 12.376], [0.474, 6.512, 11.831], [7.885, 7.292, 19.726], [9.592, 8.466, 20.226], [7.867, 1.848, 19.694], [5.898, 5.986, 20.059], [7.413, 0.709, 17.564], [10.006, 5.638, 16.871], [2.844, 2.894, 16.415], [4.793, 5.199, 15.052], [2.276, 5.445, 16.559], [9.547, 0.831, 19.572], [2.595, 10.196, 23.883], [6.07, 8.508, 20.174], [2.592, 3.512, 22.357], [2.678, 4.284, 18.344], [6.092, 8.761, 22.363], [7.124, 0.902, 15.532], [4.343, 7.358, 21.877], [6.121, 3.257, 20.268], [9.594, 10.192, 23.887], [7.842, 9.88, 22.07], [2.592, 2.136, 23.83], [7.728, 5.8, 18.331], [5.835, 9.642, 16.105], [4.345, 0.847, 23.454], [2.551, 9.864, 18.533], [9.406, 4.545, 18.493], [2.593, 7.386, 23.832], [0.843, 9.88, 22.067], [0.846, 7.359, 21.876], [4.492, 3.334, 18.368], [0.843, 4.63, 22.064], [6.093, 3.513, 22.357], [7.844, 0.846, 23.456], [2.591, 4.945, 23.884], [7.841, 7.36, 21.876], [2.614, 8.514, 20.246], [4.342, 2.109, 21.873], [7.843, 6.096, 23.456], [0.845, 2.108, 21.871], [9.593, 3.512, 22.357], [9.806, 6.02, 19.737], [6.094, 4.941, 23.886], [5.204, 1.775, 15.512], [4.343, 6.096, 23.458], [7.844, 2.108, 21.872], [6.122, 9.742, 18.38], [0.844, 6.096, 23.455], [9.594, 7.383, 23.83], [0.802, 1.893, 19.666], [4.343, 4.63, 22.069], [1.194, 0.76, 18.036], [9.593, 8.762, 22.361], [3.04, 10.396, 16.161], [4.346, 9.882, 22.066], [9.593, 2.132, 23.826], [4.327, 0.746, 18.09], [2.594, 8.762, 22.36], [4.389, 1.893, 19.85], [0.844, 0.847, 23.453], [1.1, 8.482, 18.156], [4.294, 7.215, 19.715], [7.761, 3.3, 18.262], [6.092, 10.19, 23.891], [2.657, 0.712, 20.072], [9.594, 4.943, 23.884], [2.636, 3.25, 20.145], [6.14, 4.584, 18.698], [4.142, 9.714, 13.734], [0.819, 7.359, 19.776], [6.094, 2.13, 23.824], [7.844, 4.63, 22.067], [6.09, 7.381, 23.832], [3.957, 6.133, 16.161], [5.149, 7.256, 12.735], [7.699, 8.555, 18.208], [2.491, 6.021, 19.437], [3.85, 3.41, 14.038], [2.699, 9.397, 12.823], [2.902, 5.613, 12.179], [9.667, 9.877, 17.541], [3.103, 8.513, 11.337], [4.263, 9.306, 15.449], [8.651, 10.013, 15.068], [3.562, 7.739, 15.666], [7.372, 8.811, 13.107], [4.556, 5.884, 17.825], [0.787, 3.562, 18.318], [4.316, 8.652, 18.272], [3.829, 1.51, 16.566], [1.615, 8.299, 13.584], [3.901, 6.966, 11.596], [6.136, 0.697, 19.874], [0.692, 5.151, 15.769], [9.534, 3.278, 20.205]]}, "run_times": ["melt and quench of 2 cells with the learned potential PET-MAD, 64 runs (166 atoms): 2,012 to 7,295 s each on 4 vCPUs (AMD EPYC, Intel Xeon).", "r²SCAN relaxation, 128 runs (166 atoms): 103 to 1,021 s each on 16 vCPUs (AMD EPYC, Intel Xeon).", "HSE06 single point, 4 runs (166 atoms): 735 to 802 s each on 16 vCPUs (AMD EPYC, Intel Xeon)."]}